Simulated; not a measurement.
{"title": "Co-reactant's ligand exchange, on hydroxylated wurtzite ZnO(0001), with 5.6 bridging OH per nm²: first In(acac)₃ binds at O–H and loses acac as Hacac; and in this step H₂O replaces the grafted group's acac with OH, releasing Hacac", "sort": "co-reactant's ligand exchange", "process": "Steps of this sort occur in a co-reactant's half-cycle of atomic layer deposition. These molecules and this surface are one of many combinations that were calculated for comparison, and need not be a working process.", "equation": "O–In(acac)₂* + H₂O → O–In(OH)(acac)* + Hacac", "notation": "A star marks what is bound to the surface. The atoms before a grafted atom count the surface's hydrogens that its ligands have taken, and it may be bonded to more. acac is acetylacetonato.", "surface": "hydroxylated wurtzite ZnO(0001), with 5.6 bridging OH per nm², carrying the product of O–H* + In(acac)₃ → O–In(acac)₂* + Hacac. Its In atom is bonded to one O and one OH of the face's own", "molecules": ["In(acac)₃, tris(acetylacetonato)indium", "H₂O, water", "Hacac, acetylacetone (enol)"], "series": [{"series": "on several surfaces: first In(acac)₃ binds at X–H and loses acac as Hacac; and in this step H₂O replaces the grafted group's acac with OH, releasing Hacac", "what_changes": "the surface", "here": "hydroxylated wurtzite ZnO(0001), with 5.6 bridging OH per nm²"}, {"series": "on hydroxylated wurtzite ZnO(0001), with 5.6 bridging OH per nm²: first InL₃ binds at O–H and loses L as HL; and in this step H₂O replaces the grafted group's L with OH, releasing HL", "what_changes": "the ligand L", "here": "acac"}], "method": {"slab": "The slab was cut from the bulk crystal, with 4 bilayers, of which the lowest 2 are held. It has one OH for every two top Zn, at places that were sought with the learned potential PET-MAD and ranked in r²SCAN+rVV10. Its back has H on half of the O, which fills its bands. The cell has r²SCAN+rVV10's own lattice constants. The slab is undoped, so the field of the crystal's spontaneous polarisation isn't screened by carriers. For this record DFT relaxed all but the 54 held atoms of the slab's 142 (InZn₄₈C₁₀H₂₅O₅₈), in a periodic cell of 11.17 by 11.17 Å at 120° (1.08 nm²) that is 30 Å high.", "dft": "Plane-wave PAW DFT in our DFT code, with a cutoff of 540 eV (around which the plane waves fade out), the Γ point alone, Gaussian smearing of 0.01 eV and a dipole correction. Each gas is one molecule in a box, at the same cutoff. Structures were converged on r²SCAN+rVV10's own forces, to 0.03 eV/Å unless a doubt says otherwise, by our optimiser, in which a learned potential only chooses the next point. Each energy is then a single point with a search for lower electronic states, magnetic ones included. The values in HSE06-D3(BJ), rev-vdW-DF2, RPBE and ωB97M-V are such single points on r²SCAN+rVV10's structures, and not those methods' own minima or saddles. RPBE has no dispersion term, so can put a state that dispersion binds, as it does a large adsorbed molecule, far too high.", "search": "Paths were searched with the potential PET-MAD (PET-MAD-S 1.6, learned from r²SCAN without spin), with D3(BJ) added. From 12 choices of reacting atoms it relaxed 318 poses with the bonds half made, tried to climb from 51 of them to saddles, and drove the bonds from 30 other starts, and found 15 paths, repeats included. The choices were of these sorts: at the grafted In, with the molecule's hydrogen going straight to the acac; at the grafted In, with the molecule's proton passed on by an OH bonded to three Zn; at the grafted In, with the molecule's proton passed on by an OH bonded to one In and one Zn; at the grafted In, with the molecule's proton passed on by an OH bonded to two Zn. A second learned potential made 169 further searches for saddles and relaxed 200 poses of the adsorbed gas. The path that is given began as the second potential's proposal. 5 of the lowest paths were then tried in DFT. The record gives one that runs downhill from the gas if there is one, and otherwise the lowest, preferring those without side reactions. Each saddle has a negative curvature in DFT, and was followed down on both sides. A lower path, or another reaction altogether, may exist. Any barrier between the gas and the path's start wasn't searched for in DFT.", "zero_point_terms": "They are harmonic, from the vibrations of 14 atoms at and around the reacting bonds, with all the others held. Each is for r²SCAN+rVV10's own states, and needn't suit a method whose value is between others. None is given for a value whose free molecule isn't wholly among those atoms.", "warnings": "The optimiser's points go through the program's interface for dynamics, which can warn of a trajectory's energy whenever the search jumps to an unrelated structure. A real change of electronic state at a given structure shows against its single point, and is then listed as a doubt."}, "known_errors": ["This sort of step missed our check against measurements. Against 4 measured apparent activation energies, of silanes with silica's OH and of water with Al–CH₃, with zero-point terms added, r²SCAN+rVV10 was off by 0.27 eV on average (31% of their mean size), and too low in 2. On the same structures the error was 0.26 eV (30%) in HSE06-D3(BJ), 0.28 eV (33%) in rev-vdW-DF2, 0.48 eV (56%) in RPBE. Of 5 differences over 0.3 eV between those cases, r²SCAN+rVV10 had the right sign in 3, and was off by 0.45 eV (55%) on average. One reference was measured in supercritical CO₂, and one is our slope through two measured rates. No barrier of a metal precursor, or on a nitride, was checked. As a rough test of energies, one molecule's ligand exchanges in r²SCAN+rVV10 released this share of a whole cycle's measured heat, which includes the film's condensation: 72% for Al₂O₃.", "In 97 random steps of this kind, searched with one potential, a second search with twice the tries found a path more than 0.1 eV lower, or one with no barrier, in 16, where barriers averaged 0.9 eV. Three slower ones hadn't ended, and neither search can find a mechanism that wasn't among its routes.", "On our structures, mostly of non-metals, VASP's single points repeated 133 of r²SCAN+rVV10's barriers to 0.008 eV on average (1% of their mean size), and 159 reaction energies to 0.012 eV (1%). A finer k-mesh moved such values by under 0.01 eV on average (under 1%), and by 0.17 eV at most.", "Energies are electronic ones, extrapolated to no smearing, with no zero-point, thermal or entropy terms and no spin–orbit coupling. They hold for this slab and coverage, and the slab's size wasn't varied for this case."], "doubts": ["Some of these results are doubtful; see the notes after them."], "reacting_bonds": {"site_and_mechanism": "at the grafted In, with the molecule's proton passed on by an OH bonded to one In and one Zn", "bonds_to_form": ["In114–O143", "H144–O106", "H111–O131"], "bonds_to_break": ["O143–H144", "O106–H111"], "bonds_free_to_break_or_stay": ["In114–O131", "In114–O135"]}, "outcome": "Two saddles were found on the path. The path's largest rise is from intermediate 2 to the products apart.", "values": [{"quantity": "barrier", "definition": "The energy of saddle 2 less that of intermediate 2. It's the path's largest rise from a minimum to a later saddle. In rev-vdW-DF2 and RPBE, another of the path's saddles or minima gives a larger value, which is the one given.", "eV": {"r²SCAN+rVV10": 1.03, "HSE06-D3(BJ)": 1.03, "rev-vdW-DF2": 0.9, "RPBE": 0.83, "ωB97M-V": 1.02}, "agreement": "The slab's 4 methods with dispersion span 0.13 eV, or 13% of r²SCAN+rVV10's value.", "zero_point_term_to_add_eV": {"r²SCAN+rVV10": -0.05}}, {"quantity": "saddle's energy from the gas", "definition": "The energy of saddle 2 less that of the reactants apart. It's negative where the saddle lies below the gas's level. In rev-vdW-DF2 and RPBE, another of the path's saddles or minima gives a larger value, which is the one given.", "eV": {"r²SCAN+rVV10": -0.18, "HSE06-D3(BJ)": -0.08, "rev-vdW-DF2": -0.14, "RPBE": 0.35, "ωB97M-V": -0.11}, "agreement": "The slab's 4 methods with dispersion agree on the sign, and span 0.10 eV, or 56% of r²SCAN+rVV10's value. RPBE, without dispersion, has the opposite sign to r²SCAN+rVV10.", "zero_point_term_to_add_eV": {"r²SCAN+rVV10": 0.09}}, {"quantity": "reverse barrier", "definition": "The energy of saddle 1 less that of intermediate 2. It's the largest such rise on the way back from the path's end.", "eV": {"r²SCAN+rVV10": 0.96, "HSE06-D3(BJ)": 1.0, "rev-vdW-DF2": 0.89, "RPBE": 0.81, "ωB97M-V": 1.01}, "agreement": "The slab's 4 methods with dispersion span 0.12 eV, or 12% of r²SCAN+rVV10's value.", "zero_point_term_to_add_eV": {"r²SCAN+rVV10": -0.1}}, {"quantity": "largest rise", "definition": "Each method's own largest rise from one state to a later one, between the reactants and the products, among the states that it calculated. In r²SCAN+rVV10 it's from intermediate 2 to the products apart.", "eV": {"r²SCAN+rVV10": 2.06, "HSE06-D3(BJ)": 1.88, "rev-vdW-DF2": 1.64, "RPBE": 0.83, "ωB97M-V": 2.08}, "agreement": "The slab's 4 methods with dispersion span 0.44 eV, or 21% of r²SCAN+rVV10's value."}, {"quantity": "adsorption energy", "definition": "The energy of the adsorbed complex less that of the reactants apart. It's negative where the gas binds. The value includes a change of the surface's own, in which Zn96–O104 parted. Only places near the reacting sites were searched.", "eV": {"r²SCAN+rVV10": -1.14, "HSE06-D3(BJ)": -1.07, "rev-vdW-DF2": -1.04, "RPBE": -0.48, "ωB97M-V": -1.03}, "agreement": "The slab's 4 methods with dispersion agree on the sign, and span 0.11 eV, or 10% of r²SCAN+rVV10's value. RPBE, without dispersion, has the same sign as r²SCAN+rVV10.", "zero_point_term_to_add_eV": {"r²SCAN+rVV10": 0.15}}, {"quantity": "reaction energy", "definition": "The energy of the products apart less that of the reactants apart. It's negative where the step releases energy. The surface after was relaxed from this path's end, and may not be in its lowest form.", "eV": {"r²SCAN+rVV10": 0.85, "HSE06-D3(BJ)": 0.78, "rev-vdW-DF2": 0.6, "RPBE": -0.25, "ωB97M-V": 0.95}, "agreement": "The slab's 4 methods with dispersion agree on the sign, and span 0.35 eV, or 41% of r²SCAN+rVV10's value. RPBE, without dispersion, has the opposite sign to r²SCAN+rVV10."}, {"quantity": "reaction energy to the lowest product found", "definition": "The same equation's energy, to the lowest product of a separate search over sites and conformers, which a learned potential proposed and DFT relaxed. No path to that product was calculated. This case's series take this value. Its route or site, before it relaxed: at the grafted In, with the molecule's hydrogen going straight to the acac. In it In114 is bonded to O103, O143, O106, O117 and O121; O143 is bonded to H145, Zn92 and In114.", "eV": {"r²SCAN+rVV10": 0.72, "HSE06-D3(BJ)": 0.76, "rev-vdW-DF2": 0.57, "RPBE": -0.23, "ωB97M-V": 0.84}, "agreement": "The slab's 4 methods with dispersion agree on the sign, and span 0.27 eV, or 38% of r²SCAN+rVV10's value. RPBE, without dispersion, has the opposite sign to r²SCAN+rVV10."}, {"quantity": "reaction energy before anything leaves", "definition": "The energy of the path's end less that of the reactants apart.", "eV": {"r²SCAN+rVV10": -0.24, "HSE06-D3(BJ)": -0.14, "rev-vdW-DF2": -0.22, "RPBE": 0.12, "ωB97M-V": -0.14}, "agreement": "The slab's 4 methods with dispersion agree on the sign, and span 0.10 eV, or 42% of r²SCAN+rVV10's value. RPBE, without dispersion, has the opposite sign to r²SCAN+rVV10.", "zero_point_term_to_add_eV": {"r²SCAN+rVV10": 0.09}}, {"quantity": "desorption energy of what leaves", "definition": "The energy of the products apart less that of the path's end. It includes the surface's relaxation afterwards, and no barrier to it was searched for.", "eV": {"r²SCAN+rVV10": 1.09, "HSE06-D3(BJ)": 0.92, "rev-vdW-DF2": 0.81, "RPBE": -0.37, "ωB97M-V": 1.08}, "agreement": "The slab's 4 methods with dispersion agree on the sign, and span 0.28 eV, or 26% of r²SCAN+rVV10's value. RPBE, without dispersion, has the opposite sign to r²SCAN+rVV10."}], "rate_constants": {"about": "log₁₀ of rates in s⁻¹ over one saddle at one site, by harmonic transition-state theory. Each takes its method's energies, and r²SCAN+rVV10's quantum vibrations of the atoms that the zero-point terms cover, with those under 50 cm⁻¹ raised to that. The spread is that of the methods with dispersion. It isn't the whole error, since tunnelling, other paths, anharmonic motion and the other atoms' entropy are left out. None is given where a barrier is too low for the theory, or from a molecule that the method binds by under 3kT. They haven't been checked against measurements, and aren't rates of growth or etching.", "tables": [{"of": "From the gas over saddle 2. It's for a free site and an ideal gas at 1 Torr, and holds while adsorbed molecules mostly desorb again. None is given where they would mostly fill the site. In RPBE another saddle or minimum gives a larger rise, so there the step is probably slower. The products lie above this saddle, so the whole step can be far slower.", "rates": [{"celsius": 200, "log10_per_second": {"r²SCAN+rVV10": null, "HSE06-D3(BJ)": 1.7, "rev-vdW-DF2": 2.7, "RPBE": -1.2, "ωB97M-V": 2.2}}, {"celsius": 300, "log10_per_second": {"r²SCAN+rVV10": 2.7, "HSE06-D3(BJ)": 1.7, "rev-vdW-DF2": 2.5, "RPBE": -0.7, "ωB97M-V": 2.1}, "spread_in_decades": 1.0}, {"celsius": 400, "log10_per_second": {"r²SCAN+rVV10": 2.5, "HSE06-D3(BJ)": 1.7, "rev-vdW-DF2": 2.4, "RPBE": -0.3, "ωB97M-V": 2.0}, "spread_in_decades": 0.8}]}, {"of": "From intermediate 2 over saddle 2. In RPBE another saddle or minimum gives a larger rise, so there the step is probably slower. The products lie above this saddle, so the whole step can be far slower.", "rates": [{"celsius": 100, "log10_per_second": {"r²SCAN+rVV10": -0.2, "HSE06-D3(BJ)": -0.2, "rev-vdW-DF2": 1.9, "RPBE": 4.8, "ωB97M-V": -0.1}, "spread_in_decades": 2.1}, {"celsius": 200, "log10_per_second": {"r²SCAN+rVV10": 2.7, "HSE06-D3(BJ)": 2.7, "rev-vdW-DF2": 4.3, "RPBE": 6.6, "ωB97M-V": 2.8}, "spread_in_decades": 1.6}, {"celsius": 300, "log10_per_second": {"r²SCAN+rVV10": 4.6, "HSE06-D3(BJ)": 4.6, "rev-vdW-DF2": 5.9, "RPBE": 7.8, "ωB97M-V": 4.6}, "spread_in_decades": 1.3}, {"celsius": 400, "log10_per_second": {"r²SCAN+rVV10": 5.9, "HSE06-D3(BJ)": 5.9, "rev-vdW-DF2": 7.0, "RPBE": 8.6, "ωB97M-V": 6.0}, "spread_in_decades": 1.1}]}, {"of": "Backwards from intermediate 2 over saddle 1. The molecule can desorb instead, so this doesn't rank gases by how readily they react.", "rates": [{"celsius": 100, "log10_per_second": {"r²SCAN+rVV10": 1.3, "HSE06-D3(BJ)": 0.7, "rev-vdW-DF2": 2.2, "RPBE": 3.4, "ωB97M-V": 0.6}, "spread_in_decades": 1.6}, {"celsius": 200, "log10_per_second": {"r²SCAN+rVV10": 3.8, "HSE06-D3(BJ)": 3.4, "rev-vdW-DF2": 4.5, "RPBE": 5.5, "ωB97M-V": 3.3}, "spread_in_decades": 1.2}, {"celsius": 300, "log10_per_second": {"r²SCAN+rVV10": 5.4, "HSE06-D3(BJ)": 5.1, "rev-vdW-DF2": 6.0, "RPBE": null, "ωB97M-V": 5.0}, "spread_in_decades": 1.0}, {"celsius": 400, "log10_per_second": {"r²SCAN+rVV10": 6.6, "HSE06-D3(BJ)": 6.3, "rev-vdW-DF2": 7.1, "RPBE": null, "ωB97M-V": 6.2}, "spread_in_decades": 0.9}]}]}, "notes": ["Where two minima follow each other on the path, the saddle between them wasn't located. They can differ in conformation or in bonding."], "states": {"about": "All of these are r²SCAN+rVV10's, unless a key names another method. An atom's number is its place in the cell, and a bonded neighbour is any atom within about 1.3 times the sum of the covalent radii, which at a saddle can be a mere contact. Energies count from the surface before the step, with any arriving gas far away. An imaginary wavenumber is from DFT's curvature along a direction that the optimiser's model gave, so its size is a lower limit. Stiff vibrations are the harmonic ones above 1300 cm⁻¹, of the atoms around the reacting bonds alone. A slab's gap and edges are those of the whole thin slab at its k-points, surface states and underside included, so they aren't the material's own. Where a molecule has no bound empty level, its LUMO is a state of its box. The dipole is the whole cell's, and is positive where its positive end is on top.", "in_order": [{"state": "the surface before the step", "is": "a minimum", "lengths_Å": {"H111–O131": 3.79, "O106–H111": 0.96, "In114–O131": 2.2, "In114–O135": 2.17}, "stiff_vibrations_per_cm": [1437, 1569, 3818], "bonded_neighbours_Å": {"O106": "H111 0.96, Zn102 1.99, In114 2.17", "H111": "O106 0.96", "In114": "O103 2.05, O135 2.17, O106 2.17, O117 2.18, O121 2.18, O131 2.20", "O131": "C130 1.27, In114 2.20", "O135": "C133 1.27, In114 2.17"}, "bader_charges_e": {"O106": -1.25, "H111": 0.56, "In114": 2.04, "O131": -1.24, "O135": -1.23}, "gap_eV": {"r²SCAN+rVV10": 1.6, "HSE06-D3(BJ)": 2.91}, "band_edges_from_the_vacuum_eV": {"r²SCAN+rVV10": {"highest_filled": -4.81, "lowest_empty": -3.22}, "HSE06-D3(BJ)": {"highest_filled": -5.62, "lowest_empty": -2.71}}, "dipole_e_Å": 0.0}, {"state": "the arriving gas", "is": "a molecule of H₂O", "lengths_Å": {"O143–H144": 0.96}, "stiff_vibrations_per_cm": [1642, 3811, 3913], "bonded_neighbours_Å": {"O143": "H144 0.96, H145 0.96", "H144": "O143 0.96"}, "bader_charges_e": {"O143": -1.13, "H144": 0.57}, "homo_lumo_gap_eV": {"r²SCAN+rVV10": 7.22, "HSE06-D3(BJ)": 7.97}}, {"state": "the adsorbed complex", "is": "a minimum off the path, the lowest that was found with the gas whole, which may lie at another site", "energy_eV": -1.14, "lengths_Å": {"O143–H144": 0.99, "O143–Zn96": 2.05, "H145–O104": 1.57}, "stiff_vibrations_per_cm": [1430, 1568, 1584, 2928, 3221, 3610], "bonded_neighbours_Å": {"Zn96": "O84 1.94, O79 1.96, O89 1.98, O143 2.05", "O104": "H109 0.97, Zn98 2.06, Zn93 2.13", "O143": "H144 0.99, H145 1.01, Zn96 2.05", "H144": "O143 0.99", "H145": "O143 1.01"}, "bader_charges_e": {"Zn96": 1.3, "O104": -1.25, "O143": -1.27, "H144": 0.64, "H145": 0.65, "sum over the atoms from the gas": 0.02}, "gap_eV": {"r²SCAN+rVV10": 1.62, "HSE06-D3(BJ)": 2.94}, "dipole_e_Å": -0.17, "other_bonds_since_the_reactants": "Zn96–O143 formed, and Zn96–O104 and Zn96–O108 parted"}, {"state": "the path's start", "is": "a minimum", "energy_eV": -0.97, "lengths_Å": {"In114–O143": 3.6, "H144–O106": 1.68, "H111–O131": 2.92, "O143–H144": 1.0, "O106–H111": 0.97, "In114–O131": 2.16, "In114–O135": 2.15}, "other_bonds_since_the_reactants": "Zn96–O143 formed, and Zn96–O104 and Zn96–O108 parted"}, {"state": "saddle 1", "is": "a saddle", "energy_eV": -0.25, "lengths_Å": {"In114–O143": 2.38, "H144–O106": 1.31, "H111–O131": 3.21, "O143–H144": 1.11, "O106–H111": 0.97, "In114–O131": 2.21, "In114–O135": 2.12}, "angles_deg": {"H144–O143–In114": 82, "O131–In114–O143": 124, "O135–In114–O143": 84, "O143–H144–O106": 150, "H111–O106–H144": 129, "O106–H111–O131": 66, "In114–O131–H111": 78}, "imaginary_wavenumber_per_cm": 102, "stiff_vibrations_per_cm": [1405, 1448, 1572, 1766, 3630, 3825], "bonded_neighbours_Å": {"O106": "H111 0.97, Zn102 1.97", "H111": "O106 0.97", "In114": "O103 2.02, O135 2.12, O121 2.20, O131 2.21, O117 2.21, O143 2.38", "O131": "C130 1.26, In114 2.21", "O135": "C133 1.27, In114 2.12", "O143": "H145 0.96, H144 1.11, In114 2.38", "H144": "O143 1.11"}, "bader_charges_e": {"O106": -1.29, "H111": 0.6, "In114": 2.03, "O131": -1.24, "O135": -1.23, "O143": -1.24, "H144": 0.64}, "gap_eV": {"r²SCAN+rVV10": 1.59, "HSE06-D3(BJ)": 2.9}, "dipole_e_Å": 0.1, "other_bonds_since_the_reactants": "O106–In114 parted"}, {"state": "intermediate 1", "is": "a minimum", "energy_eV": -0.76, "lengths_Å": {"In114–O143": 2.14, "H144–O106": 0.97, "H111–O131": 2.92, "O143–H144": 2.32, "O106–H111": 1.0, "In114–O131": 2.25, "In114–O135": 2.17}, "other_bonds_since_the_reactants": "Zn97–O143 formed, and O106–In114 parted"}, {"state": "intermediate 2", "is": "a minimum", "energy_eV": -1.21, "lengths_Å": {"In114–O143": 2.17, "H144–O106": 0.99, "H111–O131": 1.77, "O143–H144": 1.72, "O106–H111": 0.99, "In114–O131": 4.64, "In114–O135": 2.23}, "stiff_vibrations_per_cm": [1419, 1560, 1654, 3214, 3373, 3779], "bonded_neighbours_Å": {"O106": "H111 0.99, H144 0.99, Zn102 2.03", "H111": "O106 0.99", "In114": "O103 2.02, O121 2.15, O143 2.17, O117 2.21, O107 2.22, O135 2.23", "O131": "C130 1.28, Zn94 2.12", "O135": "C133 1.26, In114 2.23", "O143": "H145 0.96, Zn97 2.04, In114 2.17", "H144": "O106 0.99"}, "bader_charges_e": {"O106": -1.26, "H111": 0.64, "In114": 2.03, "O131": -1.24, "O135": -1.24, "O143": -1.25, "H144": 0.64}, "gap_eV": {"r²SCAN+rVV10": 1.63, "HSE06-D3(BJ)": 2.85}, "dipole_e_Å": -0.03, "other_bonds_since_the_reactants": "Zn91–O105, Zn94–O131, Zn97–O143 and O107–In114 formed, and Zn93–O107, Zn95–O107, Zn96–O104, Zn97–O103 and O106–In114 parted"}, {"state": "saddle 2", "is": "a saddle", "energy_eV": -0.18, "lengths_Å": {"In114–O143": 2.13, "H144–O106": 0.97, "H111–O131": 0.99, "O143–H144": 2.41, "O106–H111": 2.26, "In114–O131": 4.3, "In114–O135": 2.31}, "angles_deg": {"H144–O143–In114": 112, "O131–In114–O143": 77, "O135–In114–O143": 86, "O143–H144–O106": 145, "H111–O106–H144": 80, "O106–H111–O131": 110, "In114–O131–H111": 30}, "imaginary_wavenumber_per_cm": 135, "stiff_vibrations_per_cm": [1360, 1454, 1553, 3272, 3759, 3792], "bonded_neighbours_Å": {"O106": "H144 0.97, Zn102 1.90", "H111": "O131 0.99", "In114": "O103 2.03, O143 2.13, O121 2.15, O107 2.20, O117 2.20, O135 2.31", "O131": "H111 0.99, C130 1.32", "O135": "C133 1.26, In114 2.31", "O143": "H145 0.96, Zn97 2.01, In114 2.13", "H144": "O106 0.97"}, "bader_charges_e": {"O106": -1.25, "H111": 0.66, "In114": 2.03, "O131": -1.21, "O135": -1.23, "O143": -1.24, "H144": 0.55}, "gap_eV": {"r²SCAN+rVV10": 1.62, "HSE06-D3(BJ)": 2.93}, "dipole_e_Å": 0.05, "other_bonds_since_the_reactants": "Zn97–O143 and O107–In114 formed, and Zn93–O107, Zn95–O107, Zn96–O104, Zn97–O103 and O106–In114 parted"}, {"state": "the path's end", "is": "a minimum", "energy_eV": -0.24, "lengths_Å": {"In114–O143": 2.13, "H144–O106": 0.96, "H111–O131": 1.02, "O143–H144": 3.12, "O106–H111": 3.16, "In114–O131": 4.04, "In114–O135": 2.32}, "stiff_vibrations_per_cm": [1326, 1516, 1576, 2768, 3796, 3814], "bonded_neighbours_Å": {"O106": "H144 0.96, Zn102 1.91", "H111": "O131 1.02", "In114": "O103 2.05, O143 2.13, O121 2.16, O107 2.17, O117 2.19, O135 2.32", "O131": "H111 1.02, C130 1.32", "O135": "C133 1.27, In114 2.32", "O143": "H145 0.96, Zn97 2.00, In114 2.13", "H144": "O106 0.96"}, "bader_charges_e": {"O106": -1.24, "H111": 0.65, "In114": 2.03, "O131": -1.21, "O135": -1.23, "O143": -1.24, "H144": 0.54}, "gap_eV": {"r²SCAN+rVV10": 1.64, "HSE06-D3(BJ)": 2.94}, "dipole_e_Å": 0.11, "other_bonds_since_the_reactants": "Zn97–O143 and O107–In114 formed, and Zn93–O107, Zn95–O107, Zn96–O104, Zn97–O103 and O106–In114 parted"}, {"state": "the surface after the step", "is": "a minimum", "lengths_Å": {"In114–O143": 2.13, "H144–O106": 0.96, "O143–H144": 2.89}, "stiff_vibrations_per_cm": [3798, 3821], "bonded_neighbours_Å": {"O106": "H144 0.96, Zn102 1.89", "In114": "O103 2.03, O121 2.10, O107 2.12, O143 2.13, O117 2.19", "O143": "H145 0.96, Zn97 2.00, In114 2.13", "H144": "O106 0.96"}, "bader_charges_e": {"O106": -1.25, "In114": 1.97, "O143": -1.23, "H144": 0.55}, "gap_eV": {"r²SCAN+rVV10": 1.62, "HSE06-D3(BJ)": 2.92}, "band_edges_from_the_vacuum_eV": {"r²SCAN+rVV10": {"highest_filled": -5.17, "lowest_empty": -3.55}, "HSE06-D3(BJ)": {"highest_filled": -6.04, "lowest_empty": -3.12}}, "dipole_e_Å": -0.21, "other_bonds_since_the_reactants": "Zn97–O143 and O107–In114 formed, and Zn93–O107, Zn95–O107, Zn96–O104, Zn97–O103 and O106–In114 parted"}, {"state": "the leaving gas", "is": "a molecule of C₅H₈O₂", "lengths_Å": {"H111–O131": 1.04}, "stiff_vibrations_per_cm": [1332, 1549, 1637, 2515], "bonded_neighbours_Å": {"H111": "O131 1.04", "O131": "H111 1.04, C130 1.31", "O135": "C133 1.25"}, "bader_charges_e": {"H111": 0.64, "O131": -1.2, "O135": -1.2}, "homo_lumo_gap_eV": {"r²SCAN+rVV10": 4.04, "HSE06-D3(BJ)": 4.9}}]}, "structures": {"about": "Positions in Å of the reacting groups and the atoms that hold them, with the vacuum along +z. The slab is periodic in its plane, so two bonded atoms may be printed a cell apart. The minima and saddles are r²SCAN+rVV10's.", "the path's start": "Zn96 -4.76 7.98 15.38; Zn97 -1.78 9.57 15.33; Zn102 -2.00 6.43 15.28; O103 -0.23 9.41 16.65; O106 -1.86 6.75 17.27; O107 -0.35 12.67 16.68; H111 -1.56 5.90 17.62; In114 -0.74 8.35 18.32; O117 0.24 9.74 19.68; O121 -2.50 9.69 18.57; C129 2.73 5.70 19.08; C130 1.36 6.29 19.24; O131 1.01 7.09 18.32; C132 0.60 5.93 20.36; C133 -0.68 6.40 20.70; C134 -1.34 5.85 21.94; O135 -1.36 7.26 20.07; H136 2.80 5.14 18.15; H137 3.46 6.50 18.99; H138 3.01 5.05 19.91; H139 1.05 5.21 21.04; H140 -0.73 5.12 22.46; H141 -2.29 5.39 21.65; H142 -1.58 6.68 22.61; O143 -4.20 7.94 17.42; H144 -3.44 7.30 17.46; H145 -3.80 8.75 17.80", "saddle 1": "Zn96 -4.82 7.99 15.65; Zn97 -1.85 9.60 15.28; Zn102 -1.97 6.40 15.26; O103 -0.35 9.63 16.62; O106 -1.56 6.41 17.19; O107 -0.33 12.85 16.69; H111 -1.34 5.51 17.49; In114 -0.95 8.86 18.38; O117 0.34 10.15 19.62; O121 -2.47 10.30 19.08; C129 2.71 6.28 18.68; C130 1.34 6.82 18.99; O131 0.91 7.69 18.17; C132 0.65 6.34 20.11; C133 -0.63 6.70 20.53; C134 -1.22 6.00 21.72; O135 -1.39 7.58 20.02; H136 2.63 5.56 17.86; H137 3.34 7.10 18.33; H138 3.17 5.79 19.53; H139 1.16 5.59 20.70; H140 -0.54 5.29 22.18; H141 -2.12 5.46 21.40; H142 -1.54 6.74 22.46; O143 -3.07 8.15 17.56; H144 -2.57 7.16 17.54; H145 -3.64 8.28 18.33", "saddle 2": "Zn96 -4.78 8.13 15.31; Zn97 -1.87 9.60 15.42; Zn102 -1.98 6.46 15.52; O103 0.40 9.73 16.74; O106 -2.09 6.31 17.40; O107 -1.40 12.41 17.29; H111 -0.09 7.12 18.10; In114 -0.75 10.53 18.21; O117 0.99 11.64 18.97; O121 -1.63 11.14 20.08; C129 2.36 5.17 18.77; C130 1.41 6.29 18.94; O131 0.63 6.47 17.89; C132 1.34 7.08 20.07; C133 0.52 8.23 20.15; C134 0.68 9.16 21.32; O135 -0.32 8.51 19.25; H136 1.84 4.28 18.43; H137 3.11 5.43 18.01; H138 2.90 4.96 19.69; H139 2.01 6.85 20.88; H140 1.26 8.72 22.12; H141 -0.30 9.47 21.68; H142 1.18 10.07 20.96; O143 -2.43 9.54 17.35; H144 -2.37 7.17 17.76; H145 -3.30 9.91 17.49", "the path's end": "Zn96 -4.79 8.14 15.30; Zn97 -1.88 9.62 15.43; Zn102 -2.00 6.44 15.50; O103 0.42 9.78 16.79; O106 -2.33 5.80 17.27; O107 -1.40 12.52 17.28; H111 0.04 7.67 18.20; In114 -0.76 10.67 18.21; O117 0.95 11.71 19.09; O121 -1.73 11.23 20.05; C129 2.14 5.28 18.61; C130 1.32 6.48 18.87; O131 0.56 6.86 17.87; C132 1.32 7.18 20.06; C133 0.53 8.34 20.23; C134 0.65 9.20 21.45; O135 -0.29 8.69 19.33; H136 1.51 4.47 18.24; H137 2.89 5.50 17.84; H138 2.67 4.96 19.50; H139 1.98 6.86 20.86; H140 1.25 8.73 22.22; H141 -0.35 9.44 21.82; H142 1.11 10.15 21.15; O143 -2.40 9.60 17.36; H144 -2.39 6.53 17.90; H145 -3.29 9.92 17.52"}, "notes_on_the_results": {"doubts": ["Another proposed path, which might be lower, came to nothing in DFT. The path has a hump, at which no saddle was found."]}, "run_times": ["search for the lowest product with the learned potential PET-MAD and D3(BJ), 2 runs (145 to 157 atoms): 476 to 656 s each on 16 vCPUs (Intel Xeon).", "first guesses at the step's saddles with the learned potential PET-MAD and D3(BJ), 3 runs (145 to 157 atoms): 534 to 952 s each on 16 vCPUs (AMD EPYC).", "relaxations with a learned potential, and not DFT, 4 runs (130 to 145 atoms): 41 to 92 s each on one shared H100.", "checks of the proposed structures with the learned potential PET-MAD and D3(BJ), 4 runs (145 to 157 atoms): 92 to 1,016 s each on 8 vCPUs (AMD EPYC, Intel Xeon).", "r²SCAN+rVV10 relaxation in our DFT code, with the learned potential PET-MAD choosing the steps, 20 runs (114 to 145 atoms): 47 to 455 s each on 16 vCPUs (AMD EPYC, Intel Xeon).", "r²SCAN+rVV10 single point in our DFT code, with a search for lower electronic states, 26 runs (114 to 145 atoms): 52 to 251 s each on 16 vCPUs (AMD EPYC, AMD EPYC 9755, Intel Xeon, Intel Xeon Platinum 8259CL).", "r²SCAN+rVV10 relaxation of a molecule in our DFT code, with the learned potential PET-MAD choosing the steps (43 atoms): 58 s on 16 vCPUs (AMD EPYC).", "r²SCAN+rVV10 single point of a molecule in our DFT code, with a search for lower electronic states (43 atoms): 44 s on 16 vCPUs (AMD EPYC).", "search for the step's paths with the learned potential PET-MAD and D3(BJ), 2 runs (145 atoms): 8,192 to 15,483 s each on 16 vCPUs (AMD EPYC).", "searches for saddles and their ends with a learned potential, and not DFT, 6 runs (145 atoms): 39 to 855 s each on one shared H100.", "turning groups about their bonds, with no energies, 2 runs: 3 s each on 4 vCPUs (AMD EPYC, Intel Xeon).", "r²SCAN+rVV10 relaxation of a molecule in our DFT code, with the learned potential PET-MAD choosing the steps, 5 runs (3 to 15 atoms): 12 to 56 s each on 8 vCPUs (AMD EPYC, Intel Xeon).", "r²SCAN+rVV10 single point of a molecule in our DFT code, with a search for lower electronic states, 5 runs (3 to 15 atoms): 15 to 74 s each on 8 vCPUs (AMD EPYC, AMD EPYC 9755, Intel Xeon).", "r²SCAN+rVV10 search for saddles and their ends in our DFT code, with the learned potential PET-MAD choosing the steps, 2 runs (145 atoms): 5,938 to 7,971 s each on 16 vCPUs (AMD EPYC).", "rev-vdW-DF2 single point of a molecule in our DFT code, with a search for lower electronic states, 3 runs (3 to 15 atoms): 11 to 41 s each on 8 vCPUs (AMD EPYC, AMD EPYC 9755).", "RPBE single point of a molecule in our DFT code, with a search for lower electronic states, 3 runs (3 to 15 atoms): 6 to 22 s each on 8 vCPUs (AMD EPYC, AMD EPYC 9755, Intel Xeon).", "HSE06-D3(BJ) single point of a molecule in our DFT code, with a search for lower electronic states, 3 runs (3 to 15 atoms): 12 to 37 s each on 8 vCPUs (AMD EPYC, AMD EPYC 9755).", "ωB97M-V single point of a molecule in our DFT code, with a search for lower electronic states, 3 runs (3 to 15 atoms): 34 to 181 s each on 8 vCPUs (AMD EPYC, AMD EPYC 9755, Intel Xeon).", "rev-vdW-DF2 single point in our DFT code, with a search for lower electronic states, 4 runs (130 to 145 atoms): 51 to 121 s each on 16 vCPUs (AMD EPYC, AMD EPYC 9755, Intel Xeon 6975P-C, Intel Xeon Platinum 8259CL).", "RPBE single point in our DFT code, with a search for lower electronic states, 4 runs (130 to 145 atoms): 38 to 127 s each on 16 vCPUs (AMD EPYC, Intel Xeon, Intel Xeon 6975P-C).", "HSE06-D3(BJ) single point in our DFT code, with a search for lower electronic states, 3 runs (130 to 145 atoms): 15 to 16 s each on one H100.", "ωB97M-V single point in our DFT code, with a search for lower electronic states, 4 runs (130 to 145 atoms): 26 to 28 s each on one H100.", "r²SCAN+rVV10 force constants by finite differences in our DFT code, 10 runs (130 to 145 atoms): 654 to 1,694 s each on 16 vCPUs (AMD EPYC, AMD EPYC 9755, Intel Xeon, Intel Xeon 6975P-C).", "r²SCAN+rVV10 force constants by finite differences in our DFT code, 3 runs (3 to 15 atoms): 35 to 183 s each on 8 vCPUs (AMD EPYC, AMD EPYC 9755, Intel Xeon).", "HSE06-D3(BJ) single point in our DFT code, with a search for lower electronic states (130 atoms): 381 s on 16 vCPUs (Intel Xeon 6975P-C).", "rev-vdW-DF2 single points on 6 structures in our DFT code, with a search for lower electronic states (145 atoms): 402 s on 16 vCPUs (Intel Xeon).", "RPBE single points on 6 structures in our DFT code, with a search for lower electronic states (145 atoms): 744 s on 16 vCPUs (Intel Xeon).", "HSE06-D3(BJ) single points on 6 structures in our DFT code, with a search for lower electronic states (145 atoms): 1,508 s on 16 vCPUs (AMD EPYC).", "ωB97M-V single points on 6 structures in our DFT code, with a search for lower electronic states (145 atoms): 161 s on one H100."]}